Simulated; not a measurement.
{"formula": "Sn2OF5", "space_group": "C2/m", "property": "electronic permittivity and Born charges", "method": {"name": "HSE06 perturbation theory, with the ions held, on the structure from r²SCAN", "program": "dft", "known_error": "In our tests of HSE06 on 19 crystals without moments, the electronic permittivity was typically 2% from the measured one, and at worst 35% too low."}, "notes": ["The indices and the reflectance, at normal incidence, hold well below the gap and above the vibrations, and the polarisability is by Clausius and Mossotti's relation. A single permittivity is a mean over directions, and the single index and the reflectance follow from the mean electronic permittivity. The principal indices are listed lowest first, and the birefringence is their spread.", "Tensors have x along a and y in the plane of a and b, and a Born tensor is that of the atom at its site's listed position, with a row for each direction of the field. An element's sites are numbered in the structure's order.", "The structure's stability wasn't tested in HSE06.", "The values leave out spin–orbit coupling.", "The remaining notes are on the crystal's structure and ground state.", "The gap of a halide in r²SCAN is typically 25 to 35% too narrow, by our tests."], "values": {"electronic_permittivity": 2.73, "refractive_index": 1.65, "principal_refractive_indices": [1.609, 1.675, 1.675], "birefringence": 0.066, "reflectance_below_the_gap": 0.061, "electronic_polarisability_Å3_per_formula_unit": 10.0, "electronic_permittivity_tensor": [[2.61, 0, -0.07], [0, 2.8, 0], [-0.07, 0, 2.78]], "born_charges_e": [{"site": "Sn1", "mean": 4.14, "tensor": [[4.01, 0, -0.3], [0, 4.81, 0], [0.31, 0, 3.61]]}, {"site": "Sn2", "mean": 3.5, "tensor": [[3.11, 0, -0.22], [0, 3.45, 0], [0.02, 0, 3.95]]}, {"site": "Sn3", "mean": 4.08, "tensor": [[4.13, 0, 0.18], [0, 4.09, 0], [-0.36, 0, 4.03]]}, {"site": "O", "mean": -1.84, "tensor": [[-1.28, 0, 0.32], [0, -2.62, 0], [0.46, 0, -1.62]]}, {"site": "F1", "mean": -1.16, "tensor": [[-0.95, 0, 0.49], [0, -0.86, 0], [0.38, 0, -1.65]]}, {"site": "F2", "mean": -1.27, "tensor": [[-2.07, 0, -0.42], [0, -0.81, 0], [-0.36, 0, -0.92]]}, {"site": "F3", "mean": -1.21, "tensor": [[-1.71, 0, -0.73], [0, -0.66, 0], [-0.75, 0, -1.25]]}, {"site": "F4", "mean": -1.22, "tensor": [[-0.84, 0.28, 0.21], [0.28, -1.63, -0.7], [0.23, -0.63, -1.18]]}]}, "structure": {"cell": {"a": 9.185, "b": 6.685, "c": 8.33, "beta": 116.46}, "sites": [["Sn", "2a", 0, 0, 0], ["Sn", "2c", 0, 0, 0.5], ["Sn", "4i", 0.4718, 0, 0.1759], ["O", "4g", 0, 0.3053, 0], ["F", "4i", 0.1038, 0, 0.2609], ["F", "4i", 0.2225, 0, -0.0014], ["F", "4i", 0.2994, 0, 0.6473], ["F", "8j", 0.087, 0.2908, 0.7001]], "relaxed_in": "r²SCAN", "starting_structure": "a measured one from the Crystallography Open Database"}, "ground_state": {"method": "r²SCAN", "program": "dft", "energy_above_hull_meV_per_atom": 0, "magnetic_order": "none"}, "notes_on_the_results": {"notes": ["The field's k-mesh was a little too coarse. So the response is corrected by two thirds of the change that r²SCAN shows from that mesh to a converged one, since HSE06's electronic permittivity changed by about that share in our tests. Uncorrected, its mean is 2.71."]}, "run_times": {"this_property": ["HSE06 single point (16 atoms, 15 k-points): 21 s on 16 vCPUs (AMD EPYC).", "HSE06 DFPT permittivity and Born charges with their ground state (16 atoms, 15 k-points): 6.4 min on 16 vCPUs (Intel Xeon).", "r²SCAN DFPT permittivity and Born charges with their ground state, 2 runs (16 atoms): 28 s (15 k-points) and 2.2 min (48 k-points, 384-point k-mesh for the field's response in a reduced basis) on 16 vCPUs (AMD EPYC).", "Together these used 2.5 vCPU-hours."]}}